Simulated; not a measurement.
{"formula": "HfAg2Zn3", "space_group": "P4/mmm", "property": "Bader charges", "method": {"name": "r²SCAN, with Bader's analysis of the density", "program": "our DFT code", "known_error": "In our tests on over 100 crystals, our DFT code's and VASP's mean charges of an element differed by 0.01 e in the median, and by about 0.3 e at most, in perchlorates, where our DFT code's match a calculation with all the electrons."}, "notes": ["Sites are numbered by element in the order of the structure's list, and are given only where an element's atoms differ by 0.05 e or more.", "A Bader charge is not an oxidation state: in a salt it's usually smaller, and in an alloy it also counts how the atoms share the space.", "Our own script averages the atoms' charges, and gives any maximum of the density on a bond between two like atoms of a non-metal or metalloid to those atoms.", "Electrons between the atoms, as in an electride, count as an atom's unless the density has a maximum there.", "The values leave out spin–orbit coupling."], "values": {"mean_charges_e": {"Hf": 0.98, "Ag": -0.31, "Zn": -0.12}, "charges_of_unlike_sites_e": {"Zn1": 0.29, "Zn2": -0.32}, "mean_basin_volumes_Å3": {"Hf": 16.6, "Ag": 18.0, "Zn": 15.0}}, "structure": {"cell": {"a": 3.04, "c": 10.552}, "sites": [["Hf", "1a", 0, 0, 0], ["Ag", "2g", 0, 0, 0.3399], ["Zn", "1d", 0.5, 0.5, 0.5], ["Zn", "2h", 0.5, 0.5, 0.1813]], "relaxed_in": "r²SCAN", "starting_structure": "a calculated one from the Alexandria database"}, "ground_state": {"method": "r²SCAN", "program": "our DFT code", "energy_above_hull_meV_per_atom": 61, "magnetic_order": "none"}, "run_times": {"this_property": ["Our DFT code, r²SCAN single point with Bader charges (6 atoms, 864 k-points): 31 s on 4 vCPUs (Intel Xeon)."]}}